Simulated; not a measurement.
{"formula": "ZrCu4Zn5", "space_group": "P4/mmm", "property": "orbital make-up of the electronic states", "method": {"name": "r²SCAN, with Löwdin's projections of the states", "program": "our DFT code", "known_error": "In our tests on 61 crystals, our DFT code and VASP agreed within 0.05 eV on a centre and 1 point on a share nine times in ten, but another choice of orbitals often changes a share by 10 to 60% of itself, and typically moves a centre by 0.1 eV, or by 0.3 for an early metal's d and 0.7 for a metal's p."}, "notes": ["Our DFT code projects the states on free atoms' orbitals, made orthogonal by Löwdin's method, and our own script averages over energy, so counts and shares are approximate.", "A shell's centre is the mean energy of the middle 80% of its filled states, over all its element's atoms, and its marks are the means around their 10% and 90% points. Its count includes its share of the bonds, so a formally empty shell has one too.", "In our tests against measurement (in arXiv:1505.05245 and arXiv:2007.11150), r²SCAN put the d states of Zn and Cd 1.6 to 3.2 eV too high.", "Energies are from the Fermi level, and states are counted down to −12 eV, or −17 for Zr 4d and Zn 3d. A shell may have gaps between its marks, so its centre is a mean and needn't be a level. Weight in a distant band can pull a mark far out, and the centre too.", "Densities of states are of both spins, and are converged to about 5%, except beside narrow peaks and in dips. Those at the Fermi level are averaged over about 0.1 eV, so beside a steep edge they take in its tail."], "caution": "Some of these results are doubtful; see the notes after them.", "structure": {"cell": {"a": 2.987, "c": 15.239}, "sites": [["Zr", "1a", 0, 0, 0], ["Cu", "2g", 0, 0, 0.2231], ["Cu", "2g", 0, 0, 0.4079], ["Zn", "1d", 0.5, 0.5, 0.5], ["Zn", "2h", 0.5, 0.5, 0.1313], ["Zn", "2h", 0.5, 0.5, 0.3155]], "relaxed_in": "r²SCAN", "starting_structure": "a calculated one from the Alexandria database"}, "values": {"filled_shells": {"Zr 4d": {"electrons_per_atom": 3.6, "centre_eV": -1.65, "lower_mark_eV": -4.8, "upper_mark_eV": -0.2}, "Cu 3d": {"electrons_per_atom": 9.8, "centre_eV": -3.36, "lower_mark_eV": -4.5, "upper_mark_eV": -2.6}, "Zn 3d": {"electrons_per_atom": 10.0, "centre_eV": -7.59, "lower_mark_eV": -8.1, "upper_mark_eV": -7.0}}, "states_at_the_fermi_level_per_eV_per_atom": 0.37, "mean_states_per_eV_per_atom_in_ranges_from_the_fermi_level": {"−1.5 to 0 eV": 0.41, "−0.3 to 0 eV": 0.38, "0 to 0.3 eV": 0.35, "0 to 1.5 eV": 0.26}, "shares_at_the_fermi_level_percent": {"Zr 4d": 36, "Cu 3d": 8, "Zn 3d": 1, "the rest": 54}, "states_at_the_fermi_level_per_eV_per_atom_of_its_element": {"Zr 4d": 1.33, "Cu 3d": 0.077, "Zn 3d": 0.01}}, "ground_state": {"method": "r²SCAN", "program": "our DFT code", "energy_above_hull_meV_per_atom": 50, "magnetic_order": "none"}, "notes_on_the_results": {"notes": ["Within 1.5 eV of the Fermi level the density of states, per eV and atom and averaged over about 0.1 eV, is highest (0.48) at −0.90 eV. Within 1.5 eV of the Fermi level it is lowest (0.18) at the upper end of that range.", "The rest of the states lies in shells that aren't named, such as most elements' outer s, or in no orbital, as between the atoms. At the Fermi level it is so large that the named shells are a poor description. Most metals' empty p shells aren't projected on, so their neighbours' counts and shares take in part of that weight."]}, "run_times": {"this_property": ["Our DFT code, r²SCAN single point with density of states (10 atoms, 432 k-points, 2,420-point k-mesh for the density of states): 28 s on 16 vCPUs (Intel Xeon)."]}}